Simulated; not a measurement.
{"formula": "Ta2Co3Au2", "space_group": "R-3m", "property": "plasma frequency and Fermi velocity", "method": {"name": "r²SCAN", "program": "The DFT code and BoltzTraP2 26.3.1", "known_error": "In our tests on 28 metals, its plasma frequencies missed the measured ones by 13% in the median and were mostly too high, most of all in the magnets Fe and FeSn, at 1.7 and 2.6 times the measured."}, "notes": ["BoltzTraP2 interpolated the bands from 213 irreducible k-points. The sums over the Fermi surface are at 300 K, without spin–orbit coupling. The plasma frequency is Drude's, unscreened. All electrons are taken to have one mean free path λ, which isn't calculated. Correlations that make electrons heavier are left out.", "These are the figures of the magnetic order that is given, and can change much with that order.", "The remaining notes are on the crystal's structure and ground state.", "r²SCAN puts the magnetic metals Cr, Fe and Co too low in energy beside many of their compounds, so one that has been made can seem unstable, most of all where that element is among its competing phases.", "r²SCAN can give a metal moments that are too large, or that the real one lacks, and can choose the wrong order."], "caution": "The crystal's structure or ground state is in some doubt; see the notes after the results.", "structure": {"cell": {"a": 4.274, "c": 19.97}, "sites": [["Ta", "6c", 0, 0, 0.3844], ["Co", "3a", 0, 0, 0], ["Co", "6c", 0, 0, 0.2618], ["Au", "6c", 0, 0, 0.1303]], "relaxed_in": "r²SCAN", "starting_structure": "a calculated one from the Alexandria database"}, "values": {"plasma_frequency_eV": 3.03, "rms_fermi_velocity_1e5_m_per_s": 3.3, "resistivity_times_mean_free_path_1e-16_ohm_m2": 18.6, "lowest_plasma_frequency_eV": 2.92, "highest_plasma_frequency_eV": 3.24, "resistivity_times_mean_free_path_along_best_axis_1e-16_ohm_m2": 17.5, "resistivity_times_mean_free_path_along_worst_axis_1e-16_ohm_m2": 19.2, "spin_polarisation_of_current_percent": 18}, "ground_state": {"method": "r²SCAN", "program": "dft", "energy_above_hull_meV_per_atom": 63, "magnetic_order": "ferrimagnetic", "kind_of_order_is_decided_in_this_method": false}, "notes_on_the_results": {"notes": ["The plasma frequency is 2.92 eV in the ab plane and 3.24 along c, with a root mean square of 3.03.", "The resistivity times λ is 19.2 × 10⁻¹⁶ Ω m² in the ab plane and 17.5 along c, with a harmonic mean of 18.6.", "The mean plasma frequency is 2.33 eV for the majority spin and 1.93 eV for the minority spin, which add in squares. In these sums the two spins have 0.26 and 0.22 states per eV and atom, with root-mean-square velocities of 3.47 and 3.09 × 10⁵ m/s. With one relaxation time, the current's spin polarisation is 18%, in favour of the majority spin.", "The remaining notes are on the crystal's structure and ground state.", "The magnetic order is undecided, since most of the net moment is that of Co spins, alone or in chains or layers, on which the other spins' couplings largely cancel, and no order was obtained that differs only in that these alternate.", "In its magnetic order, a distortion shifts atoms by up to 0.02 Å, which is averaged out in the structure that is given."]}, "run_times": {"this_property": ["r²SCAN single point with band energies, 3 runs (7 atoms, 864 k-points, spin-polarised): from 26 s (bands at 98 k-points) to 38 s (bands at 320 k-points) on 16 vCPUs, summing to 91 s.", "BoltzTraP2, band interpolation and Boltzmann transport, 2 runs (7 atoms): 8 s (8 bands, 98 irreducible k-points) and 9 s (9 bands, 213 irreducible k-points) on 4 vCPUs (Intel Xeon).", "Together these used 25 vCPU-minutes."]}}